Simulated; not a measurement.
{"material": "ScNi on 6H-SiC(000-1)", "family": "contacts to silicon carbide", "design": {"semiconductor": "6H-SiC", "face": "(000-1)", "contact": "ScNi"}, "name": "ScNi on 6H-SiC(000-1)", "semiconductor": "6H-SiC", "semiconductor_face": "(000-1)", "contact": "ScNi", "contact_structure": "relaxed from COD 1523178", "contact_space_group": "Pm-3m", "spin": "none, so any magnetic order is left out", "terminating_element": null, "segregated_element": null, "method": "Periodic cells of alternating semiconductor and contact, each with two interfaces and its own orientation of the contact, which takes the strain. The learned potential PET-MAD chose each cell's endings and arrangement. Our DFT code then relaxed all but the semiconductor's middle in r²SCAN (PAW, 480 eV). A barrier joins r²SCAN's Fermi level to the bulk's HSE06 band edges through the electrostatic potential in that middle, with spin–orbit coupling in the valence edge. It is the named face's, and the interface energy is the mean of that face's and the opposite one's. The interface energy is against the bulk semiconductor and the strained contact, whose strain energy is the learned potential's, at the chemical potentials given, which are in the middle of any range that is left free, and against the pure element for any added atoms. That with no reservoir has each cell at the potentials that favour it least, of those that the two crystals allow. A relaxation has settled once its forces are under 0.12 eV/Å and the next step promises under 0.03 eV, or once they are under 0.35 eV/Å and two steps have gained under 0.03 eV.", "check_against_measurements": {"summary": "This method failed its comparison with measurements on such contacts. Against 8 published barriers of cleanly laid or reacted contacts on bare 6H-SiC, it was 0.39 eV off (root mean square), and 0.18 eV too high on average. Seven more, on oxygen-covered 3C-SiC, were 0.71 eV too low. Over all 15, the difference between two contacts was 0.51 eV off, which is worse than the 0.41 eV of predicting none, and had the right sign in only 12 of 23 pairs that differ by 0.2 eV or more. Most compounds, and interface energies, are unchecked. The calculated gaps are 0.11 to 0.14 eV under the measured ones in Hara's thesis (Kyoto University). So these values are this method's, and aren't known to be a real contact's.", "properties": {}}, "notes": ["with one cell, the barrier is that of the arrangement found, and another search could give a different one", "on this polar face the barrier is rough, as the potential's slope in the semiconductor's middle is followed in a straight line to the face", "every interface is clean and at 0 K; the search lets the outer 3 to 4 Å of each crystal mix, which for a reactive metal can take up most or all of the contact, as that may be only 11 Å thick", "the search is short and can miss the lowest arrangement, and the barriers have no image lowering or band bending", "the k-mesh is shifted to leave out the zone's centre, so states at a band's very edge aren't sampled; a negative barrier means that the Fermi level lies in the band, and its size is rough", "VASP supplied the band edges' small steps from the k-mesh to the true extrema, and the spin–orbit shift", "the search could add or remove outer atoms, so the element that meets the contact needn't be the one that usually ends this face"], "electron_barrier_eV": 0.98, "hole_barrier_eV": 1.93, "hse06_band_gap_eV": 2.91, "interface_energy_J_per_m2": 1.1, "interface_energy_with_no_reservoir_J_per_m2": 1.22, "values_are": "means over the cells", "cells_without_a_result": 0, "barrier_standard_error_eV": 0.27, "barrier_standard_error_is": "from the 0.27 eV by which such a contact's cells usually scatter", "chemical_potentials_against_the_elements_eV": {"Si": -0.36, "C": -0.36, "Sc": -0.49, "Ni": -0.49}, "cells": [{"contact_face": "(110)", "contact_strains_percent": [6.9, -4.2], "area_angstrom2": 57.4, "formula": "C63Ni27Sc28Si64", "electron_barrier_eV": 0.98, "hole_barrier_eV": 1.93, "interface_energy_J_per_m2": 1.1, "rough_electron_barrier_at_the_opposite_face_eV": 0.9, "k_mesh": [6, 4, 1], "largest_force_eV_per_angstrom": 0.096, "relaxation_settled": true, "thickest_mixed_layer_angstrom": 0.9, "contact_atoms": 55, "contact_atoms_over_3.6_angstrom_from_the_semiconductors": 36, "structure_from_the_learned_potential": {"lattice_angstrom": [[4.615, 2.664, 0.0], [-7.692, 7.993, 0.0], [-3.26, 2.265, 38.072]], "species": ["Ni", "Ni", "Sc", "Ni", "Sc", "Sc", "Sc", "Ni", "Ni", "Sc", "Sc", "Sc", "Sc", "Ni", "Ni", "Ni", "Si", "Si", "Si", "Si", "Si", "Si", "Si", "C", "C", "C", "C", "C", "C", "C", "Si", "Si", "Si", "Si", "Si", "Si", "Si", "C", "C", "C", "C", "C", "C", "C", "Si", "Si", "Si", "Si", "Si", "Si", "Si", "C", "C", "C", "C", "C", "C", "C", "Si", "Si", "Si", "Si", "Si", "Si", "Si", "C", "C", "C", "C", "C", "C", "C", "Si", "Si", "Si", "Si", "Si", "Si", "Si", "C", "C", "C", "C", "C", "C", "C", "Si", "Si", "Si", "Si", "Si", "Si", "Si", "C", "C", "C", "C", "C", "C", "C", "Si", "Si", "Si", "Si", "Si", "Si", "Si", "C", "C", "C", "C", "C", "C", "C", "Si", "Si", "Si", "Si", "Si", "Si", "Si", "C", "C", "C", "C", "C", "C", "C", "Si", "Si", "Si", "Si", "Si", "Si", "Si", "C", "C", "C", "C", "C", "C", "C", "Ni", "Sc", "Sc", "Sc", "Sc", "Ni", "Ni", "Si", "Ni", "Sc", "Ni", "Ni", "Sc", "Sc", "Ni", "Sc", "Ni", "Ni", "Ni", "Ni", "Sc", "Sc", "Sc", "Sc", "Ni", "Ni", "Ni", "Ni", "Sc", "Sc", "Sc", "Sc", "Ni", "Ni", "Ni", "Ni", "Sc", "Sc", "Sc", "Sc"], "cartesian_positions_angstrom": [[-3.238, 8.754, -15.185], [-1.949, 3.232, -14.892], [0.12, 5.009, -14.974], [1.157, 2.383, -14.825], [-5.566, 7.475, -14.91], [-2.833, 6.125, -14.533], [3.658, 3.308, -14.606], [-0.732, 7.618, -14.203], [1.771, 4.202, -12.959], [-3.412, 3.931, -12.574], [-2.827, 8.743, -12.629], [-0.484, 3.287, -12.619], [1.671, 1.145, -12.476], [-4.584, 6.53, -12.224], [-1.682, 6.2, -12.076], [3.662, 3.209, -11.988], [1.57, 4.409, -10.579], [-6.086, 7.122, -10.398], [-1.588, 4.499, -10.393], [-3.116, 7.049, -10.379], [-0.129, 7.15, -10.34], [0.011, 1.754, -10.319], [-4.517, 9.786, -10.307], [-3.139, 3.552, -9.866], [-0.012, 3.572, -9.857], [-3.011, 8.846, -9.773], [-6.095, 8.904, -9.774], [3.067, 3.572, -9.721], [-1.586, 6.218, -9.684], [-4.629, 6.218, -9.676], [-3.095, 3.55, -7.92], [-0.005, 3.564, -7.916], [-3.052, 8.872, -7.863], [-6.136, 8.889, -7.864], [3.072, 3.561, -7.858], [-1.552, 6.215, -7.823], [-4.616, 6.218, -7.813], [-1.545, 2.681, -7.285], [0.001, 5.324, -7.268], [-7.682, 7.995, -7.268], [1.526, 2.673, -7.266], [-4.602, 8.004, -7.241], [-3.082, 5.311, -7.24], [-1.536, 7.99, -7.217], [-4.611, 8.0, -5.341], [-3.077, 5.318, -5.342], [-1.54, 7.993, -5.33], [-1.539, 2.672, -5.366], [0.006, 5.324, -5.357], [0.004, 0.002, -5.356], [1.533, 2.668, -5.357], [1.538, 0.892, -4.725], [-4.613, 6.219, -4.719], [-3.076, 8.887, -4.716], [-3.076, 3.546, -4.722], [-1.536, 6.211, -4.722], [3.076, 3.556, -4.736], [-0.003, 3.552, -4.728], [1.538, 0.888, -2.831], [-4.615, 6.217, -2.831], [-3.077, 8.882, -2.831], [-3.077, 3.553, -2.831], [-1.538, 6.217, -2.831], [3.077, 3.553, -2.831], [0.0, 3.553, -2.831], [0.0, 1.776, -2.204], [-6.153, 7.105, -2.204], [-4.615, 9.77, -2.204], [0.0, 7.105, -2.204], [-3.077, 7.105, -2.204], [1.538, 4.441, -2.204], [-1.538, 4.441, -2.204], [0.0, 1.776, -0.317], [-6.153, 7.105, -0.317], [-4.615, 9.77, -0.317], [0.0, 7.105, -0.317], [-3.077, 7.105, -0.317], [1.538, 4.441, -0.317], [-1.538, 4.441, -0.317], [-4.615, 7.993, 0.307], [-3.077, 5.329, 0.307], [-1.538, 7.993, 0.307], [-1.538, 2.664, 0.307], [0.0, 5.329, 0.307], [0.0, 0.0, 0.307], [1.538, 2.664, 0.307], [-4.615, 7.993, 2.2], [-3.077, 5.329, 2.2], [-1.538, 7.993, 2.2], [-1.538, 2.664, 2.2], [0.0, 5.329, 2.2], [0.0, 0.0, 2.2], [1.538, 2.664, 2.2], [0.0, 1.776, 2.831], [-6.153, 7.105, 2.831], [-4.615, 9.77, 2.831], [0.0, 7.105, 2.831], [-3.077, 7.105, 2.831], [1.538, 4.441, 2.831], [-1.538, 4.441, 2.831], [-0.003, 1.773, 4.721], [-6.155, 7.106, 4.716], [-4.617, 9.768, 4.72], [0.003, 7.103, 4.713], [-3.075, 7.106, 4.714], [1.539, 4.436, 4.718], [-1.538, 4.436, 4.715], [1.536, 0.887, 5.354], [-4.614, 6.218, 5.34], [-3.078, 8.882, 5.351], [-3.076, 3.545, 5.348], [-1.535, 6.215, 5.338], [3.074, 3.548, 5.36], [0.0, 3.55, 5.351], [-1.532, 6.211, 7.212], [-4.615, 6.217, 7.215], [-3.078, 3.54, 7.23], [-0.001, 3.551, 7.233], [1.532, 0.886, 7.236], [-3.079, 8.886, 7.233], [3.074, 3.547, 7.249], [-3.075, 5.324, 7.821], [-1.536, 7.991, 7.834], [-4.619, 7.992, 7.859], [-1.531, 2.661, 7.868], [-0.004, 5.323, 7.865], [1.529, 2.658, 7.878], [-7.69, 7.992, 7.878], [-3.046, 5.307, 9.687], [-1.524, 7.974, 9.707], [-1.502, 2.689, 9.753], [-4.595, 7.977, 9.746], [1.519, 2.637, 9.774], [0.005, 0.046, 9.776], [-0.022, 5.353, 9.77], [-3.073, 3.555, 10.376], [-3.054, 8.913, 10.38], [-4.593, 6.178, 10.383], [-1.564, 6.234, 10.384], [3.061, 3.543, 10.414], [0.011, 3.578, 10.462], [-6.133, 8.862, 10.47], [-3.163, 7.278, 11.653], [1.751, 4.569, 11.951], [-4.53, 9.772, 12.08], [-6.095, 6.83, 12.053], [-3.865, 4.782, 12.243], [-1.331, 5.786, 12.367], [0.566, 1.24, 12.433], [-0.587, 3.541, 12.564], [1.202, 3.015, 14.168], [-2.762, 7.14, 14.184], [-2.182, 4.182, 14.222], [-3.439, 9.768, 14.582], [-1.127, 1.657, 14.506], [0.158, 5.518, 14.556], [-5.036, 5.682, 14.531], [-5.778, 8.413, 14.595], [0.372, 0.962, 16.715], [-4.243, 7.72, 16.662], [1.875, 5.068, 16.639], [-1.073, 6.344, 16.739], [2.652, 2.413, 16.69], [-1.915, 8.928, 16.648], [-0.373, 3.583, 16.749], [-3.369, 5.07, 16.516], [-3.448, 9.632, 18.816], [-5.002, 5.711, 18.858], [1.091, 3.019, 18.954], [-1.911, 4.341, 18.785], [-5.799, 8.376, 18.819], [-2.649, 6.96, 18.863], [-1.212, 1.632, 18.94], [0.413, 5.728, 18.803], [-4.189, 7.598, 20.784], [-1.335, 6.445, 21.139], [0.388, 1.171, 21.027], [1.905, 4.924, 21.015], [-1.882, 9.119, 21.063], [-3.559, 4.92, 21.099], [2.848, 2.175, 21.172], [-0.504, 3.836, 21.023]]}, "structure_relaxed_in_r2scan": {"lattice_angstrom": [[4.615, 2.664, 0.0], [-7.692, 7.993, 0.0], [-3.224, 2.219, 38.106]], "species": ["Ni", "Ni", "Sc", "Ni", "Sc", "Sc", "Sc", "Ni", "Ni", "Sc", "Sc", "Sc", "Sc", "Ni", "Ni", "Ni", "Si", "Si", "Si", "Si", "Si", "Si", "Si", "C", "C", "C", "C", "C", "C", "C", "Si", "Si", "Si", "Si", "Si", "Si", "Si", "C", "C", "C", "C", "C", "C", "C", "Si", "Si", "Si", "Si", "Si", "Si", "Si", "C", "C", "C", "C", "C", "C", "C", "Si", "Si", "Si", "Si", "Si", "Si", "Si", "C", "C", "C", "C", "C", "C", "C", "Si", "Si", "Si", "Si", "Si", "Si", "Si", "C", "C", "C", "C", "C", "C", "C", "Si", "Si", "Si", "Si", "Si", "Si", "Si", "C", "C", "C", "C", "C", "C", "C", "Si", "Si", "Si", "Si", "Si", "Si", "Si", "C", "C", "C", "C", "C", "C", "C", "Si", "Si", "Si", "Si", "Si", "Si", "Si", "C", "C", "C", "C", "C", "C", "C", "Si", "Si", "Si", "Si", "Si", "Si", "Si", "C", "C", "C", "C", "C", "C", "C", "Ni", "Sc", "Sc", "Sc", "Sc", "Ni", "Ni", "Si", "Ni", "Sc", "Ni", "Ni", "Sc", "Sc", "Ni", "Sc", "Ni", "Ni", "Ni", "Ni", "Sc", "Sc", "Sc", "Sc", "Ni", "Ni", "Ni", "Ni", "Sc", "Sc", "Sc", "Sc", "Ni", "Ni", "Ni", "Ni", "Sc", "Sc", "Sc", "Sc"], "cartesian_positions_angstrom": [[-3.209, 8.766, -15.208], [-1.864, 3.257, -14.91], [0.229, 5.004, -14.971], [1.125, 2.321, -14.848], [-5.541, 7.476, -14.976], [-2.769, 6.116, -14.582], [3.602, 3.316, -14.632], [-0.721, 7.652, -14.265], [1.778, 4.248, -12.917], [-3.441, 3.989, -12.588], [-2.773, 8.714, -12.66], [-0.471, 3.295, -12.633], [1.691, 1.102, -12.51], [-4.602, 6.59, -12.39], [-1.704, 6.23, -12.096], [3.692, 3.167, -12.052], [1.559, 4.419, -10.583], [-6.068, 7.104, -10.417], [-1.594, 4.5, -10.407], [-3.145, 7.037, -10.398], [-0.134, 7.16, -10.335], [0.019, 1.736, -10.35], [-4.502, 9.78, -10.332], [-3.139, 3.554, -9.852], [-0.017, 3.559, -9.862], [-3.013, 8.845, -9.764], [-6.09, 8.898, -9.782], [3.069, 3.568, -9.73], [-1.595, 6.216, -9.675], [-4.632, 6.211, -9.625], [-3.1, 3.552, -7.923], [-0.009, 3.558, -7.929], [-3.051, 8.866, -7.868], [-6.132, 8.887, -7.88], [3.071, 3.56, -7.868], [-1.558, 6.214, -7.822], [-4.619, 6.214, -7.793], [-1.548, 2.678, -7.28], [-0.002, 5.32, -7.264], [-7.682, 7.994, -7.266], [1.526, 2.67, -7.266], [-4.605, 8.005, -7.226], [-3.083, 5.308, -7.219], [-1.541, 7.985, -7.197], [-4.613, 8.001, -5.341], [-3.078, 5.317, -5.338], [-1.543, 7.991, -5.326], [-1.541, 2.672, -5.371], [0.003, 5.322, -5.361], [0.003, 0.001, -5.362], [1.532, 2.667, -5.365], [1.536, 0.892, -4.721], [-4.614, 6.219, -4.711], [-3.078, 8.887, -4.709], [-3.078, 3.544, -4.717], [-1.536, 6.21, -4.714], [3.075, 3.556, -4.734], [-0.003, 3.551, -4.725], [1.538, 0.888, -2.831], [-4.615, 6.217, -2.831], [-3.077, 8.882, -2.831], [-3.077, 3.553, -2.831], [-1.538, 6.217, -2.831], [3.077, 3.553, -2.831], [0.0, 3.553, -2.831], [0.0, 1.776, -2.204], [-6.153, 7.105, -2.204], [-4.615, 9.77, -2.204], [0.0, 7.105, -2.204], [-3.077, 7.105, -2.204], [1.538, 4.441, -2.204], [-1.538, 4.441, -2.204], [0.0, 1.776, -0.317], [-6.153, 7.105, -0.317], [-4.615, 9.77, -0.317], [0.0, 7.105, -0.317], [-3.077, 7.105, -0.317], [1.538, 4.441, -0.317], [-1.538, 4.441, -0.317], [-4.615, 7.993, 0.307], [-3.077, 5.329, 0.307], [-1.538, 7.993, 0.307], [-1.538, 2.664, 0.307], [0.0, 5.329, 0.307], [0.0, 0.0, 0.307], [1.538, 2.664, 0.307], [-4.615, 7.993, 2.2], [-3.077, 5.329, 2.2], [-1.538, 7.993, 2.2], [-1.538, 2.664, 2.2], [0.0, 5.329, 2.2], [0.0, 0.0, 2.2], [1.538, 2.664, 2.2], [0.0, 1.776, 2.831], [-6.153, 7.105, 2.831], [-4.615, 9.77, 2.831], [0.0, 7.105, 2.831], [-3.077, 7.105, 2.831], [1.538, 4.441, 2.831], [-1.538, 4.441, 2.831], [-0.006, 1.777, 4.722], [-6.158, 7.108, 4.719], [-4.62, 9.772, 4.722], [-0.0, 7.107, 4.717], [-3.079, 7.11, 4.718], [1.536, 4.44, 4.72], [-1.541, 4.441, 4.718], [1.532, 0.889, 5.348], [-4.618, 6.222, 5.339], [-3.082, 8.886, 5.349], [-3.079, 3.551, 5.344], [-1.539, 6.22, 5.337], [3.072, 3.553, 5.356], [-0.004, 3.554, 5.344], [-1.538, 6.216, 7.222], [-4.62, 6.223, 7.224], [-3.085, 3.548, 7.235], [-0.006, 3.558, 7.233], [1.525, 0.893, 7.238], [-3.084, 8.892, 7.242], [3.068, 3.553, 7.254], [-3.082, 5.331, 7.827], [-1.542, 7.999, 7.837], [-4.626, 8.0, 7.857], [-1.538, 2.67, 7.862], [-0.009, 5.328, 7.861], [1.52, 2.663, 7.867], [-7.696, 8.0, 7.878], [-3.047, 5.318, 9.706], [-1.526, 7.984, 9.722], [-1.511, 2.699, 9.754], [-4.617, 7.993, 9.75], [1.509, 2.655, 9.774], [-0.002, 0.054, 9.788], [-0.024, 5.356, 9.781], [-3.082, 3.564, 10.378], [-3.072, 8.906, 10.38], [-4.599, 6.2, 10.384], [-1.556, 6.24, 10.372], [3.042, 3.552, 10.391], [0.003, 3.58, 10.453], [-6.149, 8.881, 10.472], [-3.146, 7.288, 11.685], [1.817, 4.627, 12.001], [-4.557, 9.794, 12.066], [-6.138, 6.87, 12.064], [-4.006, 4.77, 12.237], [-1.409, 5.697, 12.352], [0.604, 1.175, 12.529], [-0.5, 3.508, 12.558], [1.314, 3.028, 14.172], [-2.724, 7.121, 14.178], [-2.237, 4.182, 14.214], [-3.369, 9.861, 14.465], [-1.043, 1.687, 14.523], [0.123, 5.492, 14.55], [-4.996, 5.677, 14.561], [-5.672, 8.406, 14.609], [0.442, 0.985, 16.738], [-4.198, 7.667, 16.687], [1.862, 5.034, 16.562], [-1.091, 6.345, 16.741], [2.71, 2.406, 16.677], [-1.912, 8.949, 16.62], [-0.369, 3.593, 16.769], [-3.37, 5.024, 16.518], [-3.398, 9.63, 18.848], [-5.01, 5.681, 18.848], [1.13, 2.998, 18.892], [-1.888, 4.344, 18.858], [-5.747, 8.346, 18.827], [-2.657, 6.959, 18.854], [-1.182, 1.626, 18.924], [0.428, 5.714, 18.817], [-4.164, 7.549, 20.842], [-1.271, 6.382, 21.092], [0.425, 1.12, 20.966], [1.946, 4.967, 21.018], [-1.87, 9.07, 21.085], [-3.513, 4.918, 21.104], [2.858, 2.158, 21.166], [-0.419, 3.777, 21.039]]}}], "notes_on_the_results": {"notes": ["the search could add or remove atoms at the chemical potentials given, as if from a reservoir, and the interface energy includes what that gained; had the two crystals been their only source, with pure elements left over, the same cells would give 1.22 J/m², or less if those elements reacted in turn"]}, "run_times": ["structure search with the learned potential PET-MAD, 3 runs (148 to 196 atoms): 1,321 to 1,442 s each on 16 vCPUs (AMD EPYC).", "r²SCAN relaxation in our DFT code (182 atoms): 383 s on 16 vCPUs (AMD EPYC).", "r²SCAN single point in our DFT code (182 atoms): 1,711 s on 16 vCPUs (AMD EPYC)."]}